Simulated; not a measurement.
{"formula": "EuMg5Sb4", "space_group": "P-3m1", "property": "Bader charges", "method": {"name": "r²SCAN+rVV10, with Bader's analysis of the density", "program": "our DFT code", "known_error": "In our tests on over 100 crystals, our DFT code's and VASP's mean charges of an element differed by 0.01 e in the median, and by about 0.3 e at most, in perchlorates, where our DFT code's match a calculation with all the electrons."}, "notes": ["Sites are numbered by element in the order of the structure's list, and are given only where an element's atoms differ by 0.05 e or more.", "A Bader charge is not an oxidation state: in a salt it's usually smaller, and in an alloy it also counts how the atoms share the space.", "Our own script averages the atoms' charges, and gives any maximum of the density on a bond between two like atoms of a non-metal or metalloid to those atoms.", "Electrons between the atoms, as in an electride, count as an atom's unless the density has a maximum there.", "The values leave out spin–orbit coupling.", "The remaining notes are on the crystal's structure and ground state.", "r²SCAN can make the volume of a compound of divalent Eu 5% too small."], "caution": "The crystal's structure or ground state is in some doubt; see the notes after the results.", "values": {"mean_charges_e": {"Eu": 1.35, "Mg": 1.57, "Sb": -2.29}, "charges_of_unlike_sites_e": {"Sb1": -2.36, "Sb2": -2.23}, "mean_basin_volumes_Å3": {"Eu": 22.2, "Mg": 7.6, "Sb": 53.7}}, "structure": {"cell": {"a": 4.619, "c": 14.883}, "sites": [["Eu", "1a", 0, 0, 0], ["Mg", "1b", 0, 0, 0.5], ["Mg", "2d", "1/3", "2/3", 0.1938], ["Mg", "2d", "1/3", "2/3", 0.6742], ["Sb", "2d", "1/3", "2/3", 0.39], ["Sb", "2d", "1/3", "2/3", 0.8695]], "relaxed_in": "r²SCAN+rVV10", "starting_structure": "a calculated one, made by putting other elements into a structure from the Materials Project or the Crystallography Open Database and relaxing it with the learned potential PET-OMat"}, "ground_state": {"method": "r²SCAN+rVV10", "program": "our DFT code", "energy_above_hull_meV_per_atom": 6, "magnetic_order": "ferromagnetic", "kind_of_order_is_decided_in_this_method": false}, "notes_on_the_results": {"notes": ["The remaining notes are on the crystal's structure and ground state.", "The magnetic order is undecided, since the lowest states are too close to rank with confidence.", "r²SCAN puts europium's filled 4f states too high, which often closes a gap, and then makes its magnetic order unreliable. In that functional the crystal's electrons nearly fill whole bands, so the real one may well be a semiconductor.", "Spin–orbit coupling takes the ground state's density of states at the Fermi level from 0.08 to 0.32 per eV per atom.", "r²SCAN+rVV10 can choose the wrong magnetic order in a metal."]}, "run_times": {"this_property": ["Our DFT code, r²SCAN+rVV10 single point with Bader charges (10 atoms, 432 k-points, spin-polarised): 95 s on 16 vCPUs (Intel Xeon)."]}}